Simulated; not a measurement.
{"formula": "RbKTeSe4", "space_group": "Cm", "property": "orbital make-up of the electronic states", "method": {"name": "r²SCAN+rVV10, with Löwdin's projections of the states", "program": "our DFT code", "known_error": "In our tests on 61 crystals, our DFT code and VASP agreed within 0.05 eV on a centre and 1 point on a share nine times in ten, but another choice of orbitals often changes a share by 10 to 60% of itself, and typically moves a centre by 0.1 eV, or by 0.3 for an early metal's d and 0.7 for a metal's p."}, "notes": ["Our DFT code projects the states on free atoms' orbitals, made orthogonal by Löwdin's method, and our own script averages over energy, so counts and shares are approximate.", "A shell's centre is the mean energy of the middle 80% of its filled states, over all its element's atoms, and its marks are the means around their 10% and 90% points. Its count includes its share of the bonds, so a formally empty shell has one too.", "Energies are from the valence-band top, and states are counted down to −17 eV. A shell may have gaps between its marks, so its centre is a mean and needn't be a level. Weight in a distant band can pull a mark far out, and the centre too.", "The shares of the highest filled and the lowest empty state are means over any states that are degenerate with them. Those within 0.3 eV can differ, since a flatter band nearby can outweigh that state.", "The rest of the states lies in shells that aren't named, such as most elements' outer s, or in no orbital, as between the atoms. Most metals' empty p shells aren't projected on, so their neighbours' counts and shares take in part of that weight.", "These states are calculated without spin–orbit coupling, which would split Rb 4p, Se 4p and Te 5p.", "The remaining notes are on the crystal's structure and ground state.", "Without spin–orbit coupling, a narrow gap in r²SCAN+rVV10 of a compound of Sb, Te, Hg or Tl can be too wide as well as too narrow."], "values": {"filled_shells": {"Rb 4p": {"electrons_per_atom": 6.0, "centre_eV": -10.82, "lower_mark_eV": -11.0, "upper_mark_eV": -10.6}, "K 3p": {"electrons_per_atom": 6.0, "centre_eV": -13.86, "lower_mark_eV": -14.0, "upper_mark_eV": -13.8}, "Te 5s": {"electrons_per_atom": 1.9, "centre_eV": -10.76, "lower_mark_eV": -13.2, "upper_mark_eV": -5.0}, "Te 5p": {"electrons_per_atom": 3.8, "centre_eV": -2.82, "lower_mark_eV": -6.5, "upper_mark_eV": -1.1}, "Se 4p": {"electrons_per_atom": 4.5, "centre_eV": -2.59, "lower_mark_eV": -5.8, "upper_mark_eV": -0.5}}, "shares_within_0.3_eV_of_the_valence_band_top_percent": {"Se 4p": 90, "Te 5s": 4, "Te 5p": 2, "the rest": 4}, "shares_within_0.3_eV_of_the_conduction_band_bottom_percent": {"Se 4p": 75, "Te 5p": 10, "the rest": 16}, "shares_of_the_highest_filled_state_percent": {"Se 4p": 99, "the rest": 1}, "shares_of_the_lowest_empty_state_percent": {"Se 4p": 74, "Te 5p": 11, "the rest": 15}}, "structure": {"cell": {"a": 10.777, "b": 8.463, "c": 5.264, "beta": 116.21}, "sites": [["Rb", "2a", 0, 0, 0], ["K", "2a", 0.3556, 0, 0.6678], ["Te", "2a", 0.6777, 0, 0.3327], ["Se", "4b", 0.0914, 0.2607, 0.5951], ["Se", "4b", 0.2646, 0.2578, 0.0737]], "relaxed_in": "r²SCAN+rVV10", "starting_structure": "a calculated one from the Open Quantum Materials Database"}, "ground_state": {"method": "r²SCAN+rVV10", "program": "our DFT code", "energy_above_hull_meV_per_atom": 3, "magnetic_order": "none"}, "notes_on_the_results": {"notes": ["The highest energy at which Rb 4p holds most of the states is −10.69 eV, with no empty range between that and the next filled states. The highest energy at which K 3p holds most of the states is −13.69 eV, and the next band begins 0.75 eV above that."]}, "run_times": {"this_property": ["Our DFT code, r²SCAN+rVV10 single point with density of states (7 atoms, 96 k-points, 972-point k-mesh for the density of states): 38 s on 16 vCPUs (AMD EPYC)."]}}